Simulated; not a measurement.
{"formula": "SiC", "crystal": "4H-SiC", "space_group": "P6_3mc", "property": "how much a point defect lowers the lattice thermal conductivity", "of": {"defect": "Be on C's site", "site": "2a (0, 0, 0.1874)", "charge": -2, "unpaired_electrons": 0, "guest's_distance_from_that_site_in_r²SCAN_Å": 0.02, "masses_amu": {"Be": 9.0, "C": 12.0}, "1e20_per_cm3_as_percent_of_the_atoms": 0.1}, "series": ["Defects on C's site in 4H-SiC, at a charge of −2, as scatterers of heat", "Be on C's site in 4H-SiC, at each charge, as a scatterer of heat", "Be on C's site in different crystals, at a charge of −2, as a scatterer of heat"], "method": {"programs": "VASP 6.6.1 for the forces, phono3py 4.13 for three-phonon scattering and the Boltzmann equation, FourPhonon 1.3 for four-phonon scattering, and our own scripts for the sum over the three lowest branches, isotope scattering (by Tamura's formula), relaxations, force constants and T-matrix", "steps": ["The defect's spin and starting structure were taken from a separate search of ours in VASP, among several structures. By that search's energies in r²SCAN, set against HSE06's band edges, this is its stable charge for Fermi levels from 2.41 to 3.14 eV above the valence-band top, in a gap of 3.14 eV.", "It was relaxed in r²SCAN in supercells of 72 and 256 sites, and from r²SCAN's structure in HSE06 and in PBEsol in 72, each at that method's own lattice constants, in a uniform background charge. Since one k-point can distort a defect in the small supercell, r²SCAN relaxed it there with 3 symmetric ones, and the force that one alone then leaves was taken out of the other two methods' relaxations. Its distances and stretching constants are given for the large supercell in r²SCAN, and for the small one in the other two.", "In each of those, force constants were calculated for the guest and its first neighbours, and for any far-moved or spin-bearing atoms and their neighbours, by moves of ±0.02 Å, with symmetry used for equivalent atoms. In r²SCAN's small supercell that was done for the nearest 18 atoms, out to about the second neighbours, and every method takes the outer ones' part from there. HSE06 and PBEsol take the change from the small supercell to the large one from r²SCAN. Further out, to about 8 Å, the change in the force constants comes from the defect's strain and the pure crystal's third-order constants.", "Each phonon's rate of scattering is the T-matrix's, which holds to all orders for one defect in an endless crystal (after Mingo and others, 2010). It's averaged over the defect's orientations, multiplied by the concentration, and added to the phonon's other rates. A rate that is given for a frequency is a weighted mean over the phonons within about 12% of it, each scaled to it as the fourth power (or within about 20% and as the square, for the pure crystal's). So near a sharp resonance it can be far from the rate at that very frequency. Mass and bonds interfere, so their separate parts don't add up to the whole. A resonance here is a frequency at which one scattering channel's phase shift rises through an odd multiple of π/2, where that channel scatters as strongly as it can. It may be sharp or very broad, and is counted only if the shift goes on by at least 0.1π before it falls back. The shifts are found with the crystal's spectrum smoothed over about 0.2% of its highest frequency, so a resonance that needs a sharper feature of that spectrum, such as a flat band's edge, isn't counted. In 200 tests on coarser grids of frequencies and wavevectors, 96% gave the same result within 3%. In the others the lowest resonance moved by up to 60%, or was found on only one grid.", "The pure crystal was relaxed in each method, at 0 K and with no thermal expansion. HSE06's was relaxed in r²SCAN with the hybrid's change in the forces and stress added, as found in a supercell of 72 atoms.", "Its harmonic force constants come from moving each atom by ±0.02 Å, in r²SCAN in a supercell of 256 atoms. HSE06's and PBEsol's are those, plus the method's own difference from r²SCAN in 72 atoms. Each supercell has one k-point, away from Γ, and a cutoff of 420 eV. The dipoles' long-range part has VASP's Born charges in PBEsol, and the electronic permittivity in r²SCAN from our DFT code. It's multiplied by 1.02 in HSE06 and 0.92 in PBEsol, as fitted to their distant force constants.", "Its third- and fourth-order constants were fitted to the forces in small, randomly shaken supercells, in r²SCAN and in PBEsol. HSE06 has no fit of its own. It takes r²SCAN's, with the third order multiplied by 1.03, the ratio of the two methods' cubic forces in one shaken supercell.", "The conductivity is the lattice's alone, with three-phonon, four-phonon and natural isotope scattering, and is a mean over directions unless one is named. Relaxation times were summed over a mesh of 3,703 wavevectors, except in the three lowest branches, which our own script summed over 6,000 distinct ones that crowd towards Γ. There the three- and four-phonon rates are interpolated, with the three-phonon ones near Γ calculated on meshes two and four times as fine. For longer waves than were calculated, both are taken to fall as the square of the frequency. What the full solution of the Boltzmann equation adds to the relaxation times' result was taken from a mesh of 1,125 wavevectors, and the tunnelling between branches was added."], "known_error": "This method missed our pass mark against measurements at 300 K. For 11 impurities that give few free carriers, r²SCAN's added thermal resistivity is typically off by a factor of 1.6, either way, where the mark was 1.5. The worst three are off by 2.5 to 3, and the conductivity itself typically by 22%. Of 21 pairs of their samples that differ clearly, 15 are in the right order. A twelfth impurity gave no result. It's much worse for dopants that give free carriers. For five in Si, 3C-SiC and GaN, the measured added resistivity is typically four times r²SCAN's, and can be far more, probably because the carriers' own scattering is left out. So these values aren't those of a crystal with that many free carriers. The change in the force constants is cut off beyond the nearest atoms, in every method alike. Against r²SCAN's own forces for a frozen sound wave, on ten dopants, that put the bonds' part of the scattering off by about 10% in the middle of the acoustic band, and by a typical factor of 1.5 (2.7 at worst) at the lowest frequencies tested, either way. Against published calculations of 12 defects, r²SCAN's added resistivity is within 40% for nine. For three shallow dopants it's about two to four times smaller than theirs, which we haven't explained."}, "results": {"r²SCAN": {"mean_conductivity_at_300_K_without_free_carriers_W_per_m_K": {"pure": 412, "1e17 per cm³": 412, "1e18 per cm³": 408, "1e19 per cm³": 376, "1e20 per cm³": 260, "1e21 per cm³": 117}, "defects_per_cm3_that_lower_it_by": {"a tenth": 1.2e+19, "half": 2.2e+20}, "with_1e20_defects_per_cm3": {"fall_at_300_K_percent": 37, "added_thermal_resistivity_at_300_K_m_K_per_kW": 1.4, "conductivity_at_300_K_with_part_of_the_scattering_W_per_m_K": {"the change of mass alone": 410, "the change of the bonds alone": 256}, "other_conductivities_W_per_m_K": {"across c, at 300 K": {"pure": 438, "with_defects": 270}, "along c, at 300 K": {"pure": 360, "with_defects": 242}, "at 200 K": {"pure": 898, "with_defects": 483}, "at 400 K": {"pure": 260, "with_defects": 179}, "at 600 K": {"pure": 150, "with_defects": 114}, "with boundaries that limit free paths to 20 nm, at 300 K": {"pure": 32.1, "with_defects": 25.5}, "with boundaries that limit free paths to 100 nm, at 300 K": {"pure": 93.8, "with_defects": 59.1}, "with boundaries that limit free paths to 1000 nm, at 300 K": {"pure": 233, "with_defects": 130}}, "below_which_half_of_the_heat_is_carried_by_relaxation_times_at_300_K": {"frequency_THz": {"pure": 5.1}, "free_path_nm": {"pure": 700}}, "mean_scattering_rates_of_phonons_at_300_K_per_ns": {"2 THz": {"by_the_defects": 0.14, "by_their_mass_alone": 0.00079, "by_their_bonds_alone": 0.14, "in_the_pure_crystal": 1.9}, "3 THz": {"by_the_defects": 0.69, "by_their_mass_alone": 0.004, "by_their_bonds_alone": 0.7, "in_the_pure_crystal": 6.6}, "4 THz": {"by_the_defects": 2.3, "by_their_mass_alone": 0.013, "by_their_bonds_alone": 2.4, "in_the_pure_crystal": 6.6}, "6 THz": {"by_the_defects": 18, "by_their_mass_alone": 0.07, "by_their_bonds_alone": 20, "in_the_pure_crystal": 22}, "8 THz": {"by_the_defects": 120, "by_their_mass_alone": 0.27, "by_their_bonds_alone": 140, "in_the_pure_crystal": 30}, "12 THz": {"by_the_defects": 110, "by_their_mass_alone": 0.49, "by_their_bonds_alone": 110, "in_the_pure_crystal": 100}}}, "lowest_resonance": {"frequency_THz": 8.4}, "the_guest's_neighbours": [{"to": "4 Si", "distance_Å": 1.94, "stretching_constant_eV_per_Å2": 14.3}], "C's_neighbours_in_the_pure_crystal": [{"to": "4 Si", "distance_Å": 1.89, "stretching_constant_eV_per_Å2": 10.1}], "principal_stiffnesses_against_moving_that_atom_alone_eV_per_Å2": {"Be": [24.0, 24.7, 24.7], "C in the pure crystal": [25.3, 25.3, 25.5]}}, "HSE06": {"mean_conductivity_at_300_K_without_free_carriers_W_per_m_K": {"pure": 454, "1e17 per cm³": 453, "1e18 per cm³": 449, "1e19 per cm³": 411, "1e20 per cm³": 274, "1e21 per cm³": 118}, "defects_per_cm3_that_lower_it_by": {"a tenth": 1.1e+19, "half": 1.9e+20}, "with_1e20_defects_per_cm3": {"fall_at_300_K_percent": 40, "added_thermal_resistivity_at_300_K_m_K_per_kW": 1.4, "conductivity_at_300_K_with_part_of_the_scattering_W_per_m_K": {"the change of mass alone": 451, "the change of the bonds alone": 270}, "other_conductivities_W_per_m_K": {"across c, at 300 K": {"pure": 482, "with_defects": 284}, "along c, at 300 K": {"pure": 396, "with_defects": 255}, "at 200 K": {"pure": 973, "with_defects": 493}, "at 400 K": {"pure": 287, "with_defects": 192}, "at 600 K": {"pure": 165, "with_defects": 123}, "with boundaries that limit free paths to 20 nm, at 300 K": {"pure": 33.0, "with_defects": 26.1}, "with boundaries that limit free paths to 100 nm, at 300 K": {"pure": 98.2, "with_defects": 60.6}, "with boundaries that limit free paths to 1000 nm, at 300 K": {"pure": 251, "with_defects": 135}}, "below_which_half_of_the_heat_is_carried_by_relaxation_times_at_300_K": {"frequency_THz": {"pure": 5.1}, "free_path_nm": {"pure": 820}}, "mean_scattering_rates_of_phonons_at_300_K_per_ns": {"2 THz": {"by_the_defects": 0.15, "by_their_mass_alone": 0.00079, "by_their_bonds_alone": 0.15, "in_the_pure_crystal": 1.8}, "3 THz": {"by_the_defects": 0.76, "by_their_mass_alone": 0.004, "by_their_bonds_alone": 0.78, "in_the_pure_crystal": 6.0}, "4 THz": {"by_the_defects": 2.6, "by_their_mass_alone": 0.013, "by_their_bonds_alone": 2.7, "in_the_pure_crystal": 5.9}, "6 THz": {"by_the_defects": 20, "by_their_mass_alone": 0.071, "by_their_bonds_alone": 23, "in_the_pure_crystal": 20}, "8 THz": {"by_the_defects": 130, "by_their_mass_alone": 0.28, "by_their_bonds_alone": 140, "in_the_pure_crystal": 30}, "12 THz": {"by_the_defects": 110, "by_their_mass_alone": 0.51, "by_their_bonds_alone": 110, "in_the_pure_crystal": 91}}}, "lowest_resonance": {"frequency_THz": 8.4}, "the_guest's_neighbours": [{"to": "4 Si", "distance_Å": 1.93, "stretching_constant_eV_per_Å2": 15.0}], "C's_neighbours_in_the_pure_crystal": [{"to": "4 Si", "distance_Å": 1.88, "stretching_constant_eV_per_Å2": 10.6}], "principal_stiffnesses_against_moving_that_atom_alone_eV_per_Å2": {"Be": [24.3, 25.0, 25.0], "C in the pure crystal": [26.1, 26.1, 26.2]}}, "PBEsol": {"mean_conductivity_at_300_K_without_free_carriers_W_per_m_K": {"pure": 415, "1e17 per cm³": 414, "1e18 per cm³": 410, "1e19 per cm³": 373, "1e20 per cm³": 240, "1e21 per cm³": 99.9}, "defects_per_cm3_that_lower_it_by": {"a tenth": 9.9e+18, "half": 1.6e+20}, "with_1e20_defects_per_cm3": {"fall_at_300_K_percent": 42, "added_thermal_resistivity_at_300_K_m_K_per_kW": 1.7, "conductivity_at_300_K_with_part_of_the_scattering_W_per_m_K": {"the change of mass alone": 412, "the change of the bonds alone": 237}, "other_conductivities_W_per_m_K": {"across c, at 300 K": {"pure": 440, "with_defects": 248}, "along c, at 300 K": {"pure": 363, "with_defects": 225}, "at 200 K": {"pure": 888, "with_defects": 423}, "at 400 K": {"pure": 262, "with_defects": 170}, "at 600 K": {"pure": 151, "with_defects": 111}, "with boundaries that limit free paths to 20 nm, at 300 K": {"pure": 31.6, "with_defects": 24.5}, "with boundaries that limit free paths to 100 nm, at 300 K": {"pure": 92.0, "with_defects": 55.2}, "with boundaries that limit free paths to 1000 nm, at 300 K": {"pure": 230, "with_defects": 120}}, "below_which_half_of_the_heat_is_carried_by_relaxation_times_at_300_K": {"frequency_THz": {"pure": 4.9}, "free_path_nm": {"pure": 850}}, "mean_scattering_rates_of_phonons_at_300_K_per_ns": {"2 THz": {"by_the_defects": 0.21, "by_their_mass_alone": 0.00091, "by_their_bonds_alone": 0.21, "in_the_pure_crystal": 2.2}, "3 THz": {"by_the_defects": 1.1, "by_their_mass_alone": 0.0046, "by_their_bonds_alone": 1.1, "in_the_pure_crystal": 6.0}, "4 THz": {"by_the_defects": 3.8, "by_their_mass_alone": 0.015, "by_their_bonds_alone": 4.0, "in_the_pure_crystal": 5.8}, "6 THz": {"by_the_defects": 37, "by_their_mass_alone": 0.084, "by_their_bonds_alone": 45, "in_the_pure_crystal": 23}, "8 THz": {"by_the_defects": 140, "by_their_mass_alone": 0.35, "by_their_bonds_alone": 140, "in_the_pure_crystal": 35}, "12 THz": {"by_the_defects": 110, "by_their_mass_alone": 0.45, "by_their_bonds_alone": 110, "in_the_pure_crystal": 100}}}, "lowest_resonance": {"frequency_THz": 7.7}, "the_guest's_neighbours": [{"to": "3 Si", "distance_Å": 1.94, "stretching_constant_eV_per_Å2": 14.5}, {"to": "1 Si", "distance_Å": 1.95, "stretching_constant_eV_per_Å2": 13.7}], "C's_neighbours_in_the_pure_crystal": [{"to": "4 Si", "distance_Å": 1.89, "stretching_constant_eV_per_Å2": 10.2}], "principal_stiffnesses_against_moving_that_atom_alone_eV_per_Å2": {"Be": [22.3, 23.2, 23.2], "C in the pure crystal": [24.3, 24.3, 24.3]}}}, "agreement": "At 300 K, 1e20 of these defects per cm³ lower the mean conductivity by 37% in r²SCAN, 40% in HSE06 and 42% in PBEsol. So the methods roughly agree on the added resistivity, whose largest value is 1.23 times the smallest. Beside that of the C that it replaces, the guest's mean stiffness is 4% lower in r²SCAN, 5% lower in HSE06 and 6% lower in PBEsol. In every method the change of the bonds alone scatters more than that of mass. The lowest resonance is at 8.4 THz in r²SCAN, 8.4 THz in HSE06 and 7.7 THz in PBEsol.", "structure": {"host": {"cell_in_Å": {"r²SCAN": {"a": 3.076, "c": 10.071}, "HSE06": {"a": 3.069, "c": 10.048}, "PBEsol": {"a": 3.079, "c": 10.08}}, "sites_in_r²SCAN": [["Si", "2a", 0.0, 0.0, 0.0], ["Si", "2b", 0.3333, 0.6667, 0.25], ["C", "2a", 0.0, 0.0, 0.1874], ["C", "2b", 0.3333, 0.6667, 0.4381]], "starting_structure": "a calculated one from the Alexandria database"}, "the_guest's_place_in_r²SCAN_as_fractions_of_the_cell": [0.999, 0.999, 0.189], "nearby_atoms_in_r²SCAN_in_Å_from_the_guest_with_x_along_a_and_y_in_the_plane_of_a_and_b": [["Be", 0.0, 0.0, 0.0], ["Si", 0.01, 1.84, 0.63], ["Si", 1.59, -0.91, 0.63], ["Si", -1.59, -0.92, 0.63], ["Si", 0.0, 0.0, -1.95], ["Si", 0.0, 0.0, 3.08], ["C", -1.56, 2.71, -0.01], ["C", 1.57, -2.71, -0.01], ["C", -3.13, 0.0, -0.01], ["C", -1.57, -2.71, -0.01], ["C", 0.01, 1.82, 2.56], ["C", 1.58, -0.9, 2.56], ["C", 3.14, 0.0, -0.01], ["C", 1.57, 2.72, -0.01], ["C", -1.57, -0.9, 2.56], ["C", 1.57, 0.9, -2.58], ["C", -1.56, 0.9, -2.58], ["C", 0.0, -1.81, -2.58]]}, "notes": {"on all the methods": ["These values are for this defect alone, spread at random, with no clusters or precipitates. The higher concentrations may be far more than the crystal can dissolve.", "A charged defect comes with free carriers or with other defects that balance its charge, and their own scattering is left out, as is any heat that carriers conduct. For a shallow dopant, the free carriers can scatter more than the dopant does.", "The charge's pull on the ions is included only within the supercell. In 16 tests in r²SCAN, carrying it on to 11 Å by Coulomb's law typically raised the added resistivity by about 10% (from −4 to +21%), so it's probably a little low here, unless other charges screen that pull. The rates at the lowest frequencies typically rose by half, and at most nearly threefold, while some others fell. In 56 more tests it moved the lowest resonance by over 10% in about a tenth, and at most by a factor of two.", "Spin–orbit coupling is left out.", "In r²SCAN, the added resistivity at 1e20 per cm³ changes by 2% without the finest mesh of wavevectors, by relaxation times, and by 20% if the second neighbours' own force constants come from the strain alone. So the change in the bonds reaches far, and some of it probably lies beyond the atoms that were moved.", "The pure crystal's own force constants and scattering rates were calculated once beforehand, in 392 core-hours, which the runs below leave out.", "VASP prints its BRMIX warning once in a charged cell's first, rough run, since that starts from neutral atoms' density. That one is harmless."]}, "run_times": ["r²SCAN relaxation in VASP, 2 runs (72 to 256 atoms): 331 to 930 s each on 32 vCPUs (Intel Xeon).", "r²SCAN relaxation in VASP (72 atoms): 38 s on 16 vCPUs (Intel Xeon).", "r²SCAN force constants in VASP (72 atoms): 855 s on 16 vCPUs (Intel Xeon).", "the change in the force constants, and the supercell's stability, 4 runs: 1 to 3 s each on 4 vCPUs (AMD EPYC).", "r²SCAN force constants in VASP, 3 runs (256 atoms): 1,130 to 3,059 s each on 32 vCPUs (AMD EPYC, Intel Xeon).", "the T-matrix, and the Boltzmann equation in phono3py, 3 runs: 313 to 402 s each on 16 vCPUs (AMD EPYC).", "the scattering's phase shifts, for any resonances, 3 runs: 65 to 107 s each on 16 vCPUs (AMD EPYC).", "HSE06 relaxation in VASP (72 atoms): 291 s on 16 vCPUs (AMD EPYC).", "HSE06 force constants in VASP (72 atoms): 1,570 s on 16 vCPUs (AMD EPYC).", "PBEsol relaxation in VASP (72 atoms): 68 s on 16 vCPUs (AMD EPYC).", "PBEsol force constants in VASP (72 atoms): 201 s on 16 vCPUs (Intel Xeon)."]}